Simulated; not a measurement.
{"formula": "Na2UPu2Se6", "space_group": "C2/m", "property": "band gap", "method": {"name": "HSE06, without phonons or spin–orbit coupling", "program": "dft", "known_error": "We have no test on such magnets, and in our tests on four magnetic dioxides of actinides HSE06 missed the measured gap by 0.3 eV on average."}, "notes": ["The least direct gap is taken within one spin.", "Spin–orbit coupling, which is left out, splits a partly filled f shell, and may change this gap markedly.", "Coordinates of k are in the reciprocal axes of the conventional cell.", "The remaining notes are on the crystal's structure and ground state.", "A partly filled 5f shell has several states in r²SCAN, and a calculation can end in one that is up to 0.1 eV per atom above the lowest, with another gap and another ranking of the magnetic orders.", "The ground state's moments on uranium and plutonium are the spins alone, without the orbital moments that spin–orbit coupling brings. The real moments on uranium and plutonium, and their order, may be quite different, or they may vanish.", "r²SCAN puts the filled 5f levels of uranium and plutonium too high and the empty ones too low, so the real gap may be much wider than r²SCAN's.", "r²SCAN+rVV10 can choose the wrong magnetic order, or give one to a crystal that really has none."], "caution": "Some of these results are doubtful; see the notes after them.", "structure": {"cell": {"a": 7.316, "b": 12.595, "c": 7.171, "beta": 109.82}, "sites": [["Na", "4g", 0, 0.17, 0], ["U", "2c", 0, 0, 0.5], ["Pu", "4h", 0, 0.3358, 0.5], ["Se", "4i", 0.2468, 0, 0.2656], ["Se", "8j", 0.2395, 0.1634, 0.7311]], "relaxed_in": "r²SCAN+rVV10", "starting_structure": "a calculated one from the Alexandria database"}, "values": {"band_gap_eV": 1.81, "gap_type": "indirect", "valence_top_at": "Γ", "conduction_bottom_at": "zone-boundary point k = (0.5, 0.5, −0.5)", "least_direct_gap_eV": 1.86, "least_direct_gap_at": "Γ", "band_gap_with_spin_orbit_eV": null}, "ground_state": {"method": "r²SCAN+rVV10", "program": "dft", "energy_above_hull_meV_per_atom": 31, "band_gap_eV": 0.33, "band_gap_with_spin_orbit_eV": 0.28, "magnetic_order": "ferromagnetic", "kind_of_order_is_decided_in_this_method": false}, "notes_on_the_results": {"notes": ["Both edges belong to the majority spin.", "HSE06's state is the lower of two that were found with the d or f orbitals filled differently, by 2 meV per atom.", "HSE06 with spin–orbit coupling isn't set up here for magnets. The change that the coupling makes in r²SCAN+rVV10 would leave a gap of 1.76 eV, but what it does to this partly filled shell there needn't hold in HSE06.", "The remaining notes are on the crystal's structure and ground state.", "The magnetic order is undecided, since the states that were compared may fill their orbitals differently."]}, "run_times": {"this_property": ["HSE06 single point with band energies, 2 runs (11 atoms, 3×3×3 k-mesh, bands at 8 k-points, spin-polarised): 17 to 30 min each on 16 vCPUs (Intel Xeon).", "PBEsol+U single point, 2 runs (11 atoms, 8 k-points, spin-polarised): 13 s to 2.0 min each on 4 vCPUs (Intel Xeon).", "PBEsol+U search for the lowest filling of the orbitals (11 atoms, 8 k-points, spin-polarised, light settings): 2.8 min on 4 vCPUs (Intel Xeon).", "Together these used 13 vCPU-hours."]}}